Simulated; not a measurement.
{"material": "amorphous Fe₆₄B₁₉Al₁₇", "nominal_atomic_percent": {"Al": 17.0, "B": 19.0, "Fe": 64.0}, "how_its_cells_were_made": "The learned potential PET-OMat-S 1.0 cooled 4 melts of about 100 atoms (starting temperature 2200 to 2600 K) at 62 to 71 K/ps, with its pressure corrected to DFT's, to 45% of their starting temperature, and then to 300 K in a few ps. VASP, in r²SCAN at one k-point, with collinear spin from a ferromagnetic start, then relaxed each glass's atoms and volume at 0 K. So fast a quench leaves more disorder than a real glass has, and the composition may really crystallise or unmix.", "cell": "Number 1 of 4. One cell's values scatter about the glass's.", "atoms_in_the_cell": {"Al": 17, "B": 19, "Fe": 64}, "structure": {"method": "A learned potential's quench, relaxed in r²SCAN by VASP.", "cubic_cell_side_angstrom": 10.304, "positions_angstrom": {"Al": [[9.08, 6.63, 8.2], [0.73, 6.7, 4.03], [1.22, 8.72, 5.5], [0.11, 4.14, 7.28], [3.38, 6.62, 3.39], [0.03, 9.2, 7.89], [1.3, 8.06, 9.89], [2.0, 0.73, 8.27], [6.43, 2.74, 5.17], [6.82, 4.11, 2.7], [4.63, 6.23, 7.34], [2.97, 10.0, 0.52], [8.0, 4.81, 6.22], [5.2, 8.7, 2.97], [5.44, 2.22, 8.78], [3.63, 4.04, 5.71], [8.8, 1.67, 9.84]], "B": [[10.02, 4.72, 0.54], [4.92, 0.96, 0.22], [8.42, 0.4, 7.99], [7.68, 9.82, 0.75], [0.26, 2.0, 1.05], [8.73, 9.72, 9.49], [3.09, 2.84, 2.21], [2.54, 4.26, 9.78], [9.6, 7.22, 2.35], [3.98, 8.42, 9.58], [4.67, 9.82, 6.7], [0.86, 0.54, 6.31], [1.6, 4.92, 5.8], [5.66, 4.9, 0.77], [5.97, 1.97, 2.94], [8.71, 3.85, 3.8], [7.47, 0.74, 4.91], [6.33, 7.19, 4.17], [8.95, 0.54, 4.04]], "Fe": [[3.5, 7.73, 1.25], [2.05, 4.4, 3.67], [10.12, 4.67, 4.95], [5.4, 6.84, 10.28], [5.54, 5.38, 4.82], [6.76, 0.18, 9.27], [0.77, 2.93, 9.5], [2.49, 5.0, 7.69], [1.0, 6.77, 7.09], [9.84, 5.12, 2.55], [0.76, 0.48, 4.22], [9.48, 8.82, 3.7], [10.08, 1.62, 7.65], [1.23, 8.81, 2.2], [8.2, 6.26, 3.93], [4.29, 0.1, 8.65], [7.84, 8.74, 7.58], [3.06, 2.19, 0.1], [2.99, 9.54, 3.66], [7.63, 5.62, 0.93], [7.93, 2.1, 3.36], [8.92, 3.24, 1.4], [7.77, 2.57, 7.62], [4.56, 4.5, 9.35], [6.83, 5.72, 8.61], [4.57, 3.46, 3.54], [9.16, 2.43, 5.46], [0.85, 5.51, 9.33], [5.57, 8.4, 8.13], [5.5, 9.28, 0.57], [9.53, 6.67, 0.36], [2.86, 0.07, 5.99], [4.33, 0.91, 2.29], [5.25, 0.37, 4.61], [7.28, 8.87, 4.81], [9.5, 8.87, 0.98], [6.96, 3.57, 10.1], [7.12, 10.23, 2.82], [3.17, 2.89, 8.06], [9.4, 0.64, 2.03], [8.91, 4.26, 9.16], [1.77, 1.08, 2.1], [1.53, 2.58, 6.02], [7.46, 7.87, 2.07], [2.81, 6.6, 5.67], [3.04, 8.37, 7.54], [5.75, 4.04, 7.16], [7.55, 7.99, 9.87], [9.18, 10.25, 6.0], [9.28, 7.54, 5.85], [5.02, 2.96, 1.19], [2.89, 1.87, 4.19], [6.83, 1.47, 1.06], [0.52, 0.23, 10.16], [6.82, 6.93, 6.32], [1.43, 6.29, 1.5], [0.2, 2.67, 3.33], [3.59, 4.93, 1.35], [5.61, 6.21, 2.42], [4.77, 8.14, 5.44], [3.08, 6.46, 9.51], [6.53, 0.39, 6.8], [4.41, 1.76, 6.41], [1.39, 3.74, 1.36]]}}, "density": {"method": "The volume that VASP's r²SCAN gave after the learned potential's quench.", "known_error": "Against 31 measured amorphous metals it was 3% high on average, and its root-mean-square error in a change was 9%.", "g_per_cm3": 6.43}}